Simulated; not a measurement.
{"title": "Electromigration barriers: the Rh vacancy on RhSi(101)", "crystal": {"formula": "RhSi", "structure": "MnP type", "space group": "Pnma (62)", "r²SCAN conventional cell's edges in Å, and its angles": [5.544, 3.09, 6.379, 90.0, 90.0, 90.0]}, "face": "A bare cut whose top atoms have shifted to the lowest form that was found within its own cell, 0.23 J/m² under the relaxed ideal cut in r²SCAN. The learned potentials PET-MAD and PET-OMat proposed such forms, and DFT relaxed their lowest few. Such a form can have a whole layer shifted, or two atoms exchanged. There was no search for a wider reconstruction or for segregation. It has Rh and Si outermost. The face was chosen before that search, among relaxed ideal cuts. Of this plane's 6 cuts this was the lowest in r²SCAN, at the exact composition. Those cuts are all between whole layers. A face with only part of its top layer wasn't among them, and can be lower.", "method": "Plane-wave PAW DFT, in a periodic slab of 120 atoms, 8.7 Å thick, with its lowest layers held, about 15 Å of vacuum and a dipole correction, at the perfect crystal's lattice at 0 K, with no spin–orbit coupling or zero-point energy. The learned potential PET-MAD proposed the starting structures, and gives none of the values. Structures and vibrations are r²SCAN's, without spin, with 0.25 eV of Gaussian smearing and k-points about 0.25 Å⁻¹ apart. Energies are single points on an interpolated mesh that is twice as fine, extrapolated from 0.15 eV of smearing to none, each with a search for lower electronic and magnetic states at 0.37 Å⁻¹. PBEsol and RPBE take those structures, scaled to their own volumes of the crystal. The smooth cutoff's middle is 450 eV in r²SCAN and 360 eV in the others. In our usual cell, of 80 sites, the defect came too near its own image, so the whole search was repeated in this wider one. The runs below include every cell's, and our tests of size began from the usual cells. The chemical potentials come from a bulk cell of 96 sites. The vibrations of the saddle of hop 4 and the saddle of hop 5 were run separately, in 25 minutes on an H100, and aren't among its listed runs.", "lab_check": "This method missed its lab check. The main method differed from 11 measured barriers of a metal's own adatom, on faces of Al, Cu, Ir, Rh and W, by 22% on average (9 too high), and gave no value for 1 more. Our limit for passing is 20%. Vacancies, formation energies and compounds' faces are unchecked.", "our_tests": "In r²SCAN, on pure metals, larger slabs moved 47 defects' easiest barriers on average by 5% of their mean size (0.29 eV at most, and 8 by over 10%), their formation energies by 10% (0.22 eV, and 22), and 39 activation energies by 4% (0.28 eV, and 7). Denser k-points moved barriers and activation energies by under 1% on average, and δD's prefactor by up to twofold. Compounds' faces weren't tested so. A search can miss a lower form or route. ", "about": "As this defect travels it carries 1 Rh atom the other way. A migration barrier is the highest saddle of the lowest route found on which the defect advances without end, over the lowest form that has the same atoms, which needn't lie on that route. How much it carries depends on its number too, so the activation energy adds its formation energy, with atoms taken from or given to the bulk. That is an effective energy at 300 °C, with the chemical potentials that the bulk's single defects set at the exact composition. δD is its number per area in equilibrium, with its vibrations' entropy, times its diffusion coefficient and an atom's volume, on a terrace with no steps or thermal expansion. Neither δD nor the activation energy is given where it forms for under 0.15 eV in this slab, since a face with so cheap a defect wouldn't stay in this form. Rates are from classical harmonic transition-state theory, with the forms in equilibrium with each other, and are poor for barriers under about 0.15 eV. All methods use r²SCAN's vibrations of all the free atoms, in which any mode under 0.7 THz counts as that, but for a saddle's unstable one. Diffusion is that of a walk on the listed hops. A hop with no prefactor of its own takes that of r²SCAN's limiting one, and a form with no vibrations of its own takes the entropy of r²SCAN's lowest. The walk's count of parallel paths can be threefold off. The temperatures stand for a working chip, an accelerated test and the hottest step in making its wiring, at zero pressure. The current's force isn't calculated here. Lengths are in Å, volumes in Å³, charges in e and moments in μB. Bader charges are rough, and are left out where the program found their basins unstable.", "search": {"about": "The potential tried hops of near atoms of either element into an empty site, and of two in a chain where one alone fell back. The defect had to stay within about 5 Å across, with at most three further misplaced atoms or empty sites, and no deeper than 1.6 Å. That width left out its displaced neighbours. A second search, from another seed, went on from the first. It sought no saddle over 7 eV. r²SCAN screened the likely hops by single points, and refined the lowest routes by climbing-image elastic bands.", "on the potential": {"forms": 108, "elastic bands": 629}, "in r²SCAN": {"single points": 43, "relaxations": 8, "elastic bands": 8}}, "supercell": [[9.2694, -8.4515, 0.0], [9.2694, 8.4515, 0.0], [0.0, 0.0, 24.0]], "top layers of the clean face, in r²SCAN": {"Si": {"mean Bader charge": 0.66, "mean moment": 0.0}, "Rh": {"mean Bader charge": -0.75, "mean moment": 0.0}}, "forms, with energies over each method's lowest": [{"form": 1, "energy, eV": {"r²SCAN": 0.0, "PBEsol": 0.0, "RPBE": 0.0}, "in r²SCAN": {"parts": [{"part": "Rh vacancy", "site's depth under the top": 0.4, "neighbours": {"Si": "2 at 2.43, 2 at 2.58, 1 at 2.83", "Rh": "1 at 2.65, 2 at 2.94"}, "neighbours in the perfect cell": {"Si": "2 at 2.44, 3 at 2.45", "Rh": "1 at 2.82, 2 at 2.95"}, "neighbours' mean Bader charges": {"Si": 0.8, "Rh": -0.96}}], "structure": {"elements, in order": "Si24Rh24Si36Rh35", "positions": [[2.3174, 1.625, 6.7464], [11.5868, -2.0532, 7.2223], [10.0419, -3.9378, 8.2845], [10.0419, -7.6159, 8.7605], [5.4072, 1.625, 6.7464], [14.6766, -2.0532, 7.2223], [13.1317, -3.9378, 8.2845], [3.8623, 0.8356, 8.7605], [8.497, 1.625, 6.7464], [8.497, 6.3983, 7.2223], [6.9521, 4.5137, 8.2845], [6.9521, 0.8356, 8.7605], [11.5868, 1.625, 6.7464], [2.3174, -2.0532, 7.2223], [10.0419, 4.5137, 8.2845], [10.0419, 0.8356, 8.7605], [14.6766, 1.625, 6.7464], [5.4072, -2.0532, 7.2223], [13.1317, 4.5137, 8.2845], [13.1317, 0.8356, 8.7605], [8.497, -6.8265, 6.7464], [8.497, -2.0532, 7.2223], [6.9521, -3.9378, 8.2845], [16.2215, 0.8356, 8.7605], [11.5868, -4.4199, 6.5], [10.0419, -0.2093, 6.5174], [11.5868, -5.7817, 8.9894], [10.0419, -1.571, 9.0068], [5.4072, 4.0316, 6.5], [13.1317, -0.2093, 6.5174], [5.4072, 2.6698, 8.9894], [13.1317, -1.571, 9.0068], [8.497, 4.0316, 6.5], [16.2215, -0.2093, 6.5174], [8.497, 2.6698, 8.9894], [16.2215, -1.571, 9.0068], [11.5868, 4.0316, 6.5], [0.7725, -0.2093, 6.5174], [11.5868, 2.6698, 8.9894], [10.0419, 6.8805, 9.0068], [5.4072, -4.4199, 6.5], [3.8623, -0.2093, 6.5174], [14.6766, 2.6698, 8.9894], [3.8623, -1.571, 9.0068], [8.497, -4.4199, 6.5], [6.9521, -0.2093, 6.5174], [8.497, -5.7817, 8.9894], [6.9521, -1.571, 9.0068], [11.5869, -2.0283, 10.9749], [11.5869, -5.677, 11.443], [10.0208, -7.586, 12.4815], [10.0115, -2.845, 12.9917], [8.4034, -5.7006, 15.0818], [9.8554, -1.4289, 15.1179], [14.6728, -2.0259, 10.9212], [5.4162, 2.7514, 11.3717], [3.8834, 0.8653, 12.4815], [13.1626, -2.8456, 12.9919], [11.587, -6.1403, 14.6595], [13.3187, -1.429, 15.1186], [8.5025, 6.427, 10.9025], [8.5109, 2.7366, 11.3764], [6.9506, 0.885, 12.4854], [6.9788, 5.5802, 12.9045], [5.5011, 2.7508, 15.0822], [16.2593, -1.4454, 15.1875], [2.3173, -2.0024, 10.9296], [11.5866, 2.7334, 11.3991], [10.0346, 0.8474, 12.5003], [10.0458, 5.6039, 12.9287], [8.4739, 2.7134, 15.0352], [10.0088, 6.9471, 15.1588], [5.4016, -2.0246, 10.9025], [14.6626, 2.7367, 11.3764], [13.1389, 0.8477, 12.5003], [3.8582, -2.8475, 12.9287], [11.5868, 2.6844, 14.9798], [3.8957, -1.5044, 15.1589], [8.5009, -2.026, 10.9214], [8.488, -5.6999, 11.3718], [16.2229, 0.8852, 12.4854], [6.9253, -2.8713, 12.9045], [14.6995, 2.7134, 15.0349], [6.9142, -1.4455, 15.1874], [2.3174, 0.4046, 10.7155], [10.0476, -3.8578, 10.7102], [11.5878, -1.106, 13.3173], [9.9595, -5.212, 13.2256], [9.8757, -7.6071, 14.8384], [5.4117, 0.3923, 10.6854], [13.1263, -3.8579, 10.7103], [14.7718, -0.975, 13.1392], [3.9451, 3.2393, 13.2258], [14.7709, -3.2951, 14.7581], [4.0288, 0.8442, 14.8384], [8.5009, 0.3871, 10.6752], [6.9615, 4.5933, 10.6776], [8.4726, 7.44, 13.1422], [6.9624, 3.2163, 13.1388], [8.5049, 5.128, 14.7755], [6.9731, 0.9069, 14.8489], [11.5868, 0.3646, 10.7302], [10.058, 4.6001, 10.6908], [2.3173, -0.9694, 13.2042], [10.0323, 3.2242, 13.1603], [11.5869, 5.1389, 14.7794], [10.0089, 0.9191, 14.8316], [14.6726, 0.3871, 10.6752], [13.1153, 4.6001, 10.6908], [5.4313, -1.0115, 13.1421], [13.1409, 3.2243, 13.1602], [5.3993, -3.3236, 14.7754], [13.1647, 0.9192, 14.8317], [17.7619, 0.3924, 10.6854], [6.9427, -3.8581, 10.6776], [8.4015, -0.975, 13.1392], [6.9417, -5.235, 13.1387], [8.403, -3.295, 14.7579], [16.2005, 0.9071, 14.8489]]}}}, {"form": 2, "energy, eV": {"r²SCAN": 0.55, "PBEsol": 0.48, "RPBE": 0.49}, "in r²SCAN": {"parts": [{"part": "Rh vacancy", "site's depth under the top": 0.3}]}}, {"form": 3, "energy, eV": {"r²SCAN": 0.74, "PBEsol": 0.85, "RPBE": 0.67}, "in r²SCAN": {"parts": [{"part": "Rh vacancy", "site's depth under the top": 0.4}], "other atoms far off any site, with that distance": [["Si", 1.51]]}}, {"form": 4, "energy, eV": {"r²SCAN": 1.0, "PBEsol": 1.04, "RPBE": 0.8}, "in r²SCAN": {"parts": [{"part": "Rh vacancy", "site's depth under the top": 0.4}], "other atoms far off any site, with that distance": [["Rh", 1.46], ["Si", 0.94]]}}, {"form": 5, "energy, eV": {"r²SCAN": 1.6, "PBEsol": 1.71, "RPBE": 1.43}, "in r²SCAN": {"parts": [{"part": "Rh vacancy", "site's depth under the top": 0.4}], "other atoms far off any site, with that distance": [["Rh", 1.8]]}}, {"form": 6, "energy, eV": {"r²SCAN": 2.15, "PBEsol": 2.29, "RPBE": 1.87}, "in r²SCAN": {"parts": [{"part": "Rh vacancy", "site's depth under the top": 0.4}, {"part": "Rh vacancy", "site's depth under the top": 0.3}, {"part": "Rh adatom", "height over the top": 0.72, "straight beneath": "Rh, 2.7 down", "neighbours": {"Si": "1 at 2.21, 1 at 2.23", "Rh": "1 at 2.72, 1 at 2.81"}}], "the parts' distances from each other": [4.51, 2.48, 2.66], "other atoms far off any site, with that distance": [["Si", 0.92]]}}], "hops, with energies likewise": [{"hop": 1, "from form": 3, "to form": 1, "moves": ["Si goes 1.67 Å, from off the sites to Si's site"], "saddle, eV": {"r²SCAN": 0.8, "PBEsol": 0.85, "RPBE": 0.72}}, {"hop": 2, "from form": 1, "to form": 4, "moves": ["Rh goes 1.36 Å, from Rh's site to off the sites"], "saddle, eV": {"r²SCAN": 1.13, "PBEsol": 1.12, "RPBE": 0.91}}, {"hop": 3, "from form": 1, "to form": 5, "moves": ["Rh goes 1.9 Å, from Rh's site to off the sites"], "saddle, eV": {"r²SCAN": 1.87, "PBEsol": 1.91, "RPBE": 1.67}, "r²SCAN Vineyard prefactor from form 1, THz": 66.0}, {"hop": 4, "from form": 6, "to form": 2, "moves": ["Rh goes 2.5 Å, from off the sites to Rh's site"], "saddle, eV": {"r²SCAN": 2.51, "PBEsol": 2.51, "RPBE": 2.23}, "r²SCAN Vineyard prefactor from form 1, THz": 100.0}, {"hop": 5, "from form": 2, "to form": 1, "moves": ["Rh goes 4.56 Å, from Rh's site to Rh's site", "Si swings aside and back", "Si swings aside and back"], "saddle, eV": {"r²SCAN": 2.57, "PBEsol": 2.55, "RPBE": 2.3}, "r²SCAN Vineyard prefactor from form 1, THz": 230.0}, {"hop": 6, "from form": 6, "to form": 4, "moves": ["Rh goes 3.14 Å"], "saddle, eV": {"r²SCAN": 2.74, "PBEsol": 2.9, "RPBE": 2.33}, "r²SCAN Vineyard prefactor from form 1, THz": 94.0}], "directions": {"along [010]": {"the hops in one period of r²SCAN's route, each in some orientation and sense": [3, 3], "limiting hop": {"r²SCAN": 3, "PBEsol": 3, "RPBE": 3}, "migration barrier, eV": {"r²SCAN": 1.87, "PBEsol": 1.91, "RPBE": 1.67, "spread": "0.23 eV, or 13% of their mean size"}, "activation energy, with its formation, eV": {"r²SCAN": 3.01, "PBEsol": 3.16, "RPBE": 2.71, "spread": "0.45 eV, or 15% of their mean size"}, "rates": {"r²SCAN unstable mode, i THz": 3.1, "r²SCAN Vineyard prefactor from form 1, in the fixed cell, THz": 66.0, "log10 of the passages over one such saddle each way, per second, over the number of defects in the lowest form": {"100 °C": {"r²SCAN": -11.4, "PBEsol": -12.0, "RPBE": -8.8, "spread": 3.2}, "300 °C": {"r²SCAN": -2.6, "PBEsol": -3.0, "RPBE": -0.9, "spread": 2.1}, "400 °C": {"r²SCAN": -0.2, "PBEsol": -0.5, "RPBE": 1.3, "spread": 1.8}}}, "log10 of the defect's own diffusion coefficient at 300 °C, in cm²/s": {"r²SCAN": -17.9, "PBEsol": -18.3, "RPBE": -16.2}, "log10 of δD, in cm³/s": {"100 °C": {"r²SCAN": -50.4, "PBEsol": -52.4, "RPBE": -46.4, "spread": 6.0}, "300 °C": {"r²SCAN": -36.2, "PBEsol": -37.6, "RPBE": -33.6, "spread": 4.0}, "400 °C": {"r²SCAN": -32.3, "PBEsol": -33.4, "RPBE": -30.1, "spread": 3.3}}, "limiting saddle, in r²SCAN": {"moving atoms": [{"element": "Rh", "off the straight line": 0.11, "neighbours": {"Si": "2 at 2.36, 1 at 2.41, 1 at 2.80", "Rh": "1 at 2.68"}, "Bader charge": -0.58}], "structure": {"elements, in order": "Si24Rh24Si36Rh35", "positions": [[2.3174, 1.625, 6.7464], [11.5868, -2.0532, 7.2223], [10.0419, -3.9378, 8.2845], [10.0419, -7.6159, 8.7605], [5.4072, 1.625, 6.7464], [14.6766, -2.0532, 7.2223], [13.1317, -3.9378, 8.2845], [3.8623, 0.8356, 8.7605], [8.497, 1.625, 6.7464], [8.497, 6.3983, 7.2223], [6.9521, 4.5137, 8.2845], [6.9521, 0.8356, 8.7605], [11.5868, 1.625, 6.7464], [2.3174, -2.0532, 7.2223], [10.0419, 4.5137, 8.2845], [10.0419, 0.8356, 8.7605], [14.6766, 1.625, 6.7464], [5.4072, -2.0532, 7.2223], [13.1317, 4.5137, 8.2845], [13.1317, 0.8356, 8.7605], [8.497, -6.8265, 6.7464], [8.497, -2.0532, 7.2223], [6.9521, -3.9378, 8.2845], [16.2215, 0.8356, 8.7605], [11.5868, -4.4199, 6.5], [10.0419, -0.2093, 6.5174], [11.5868, -5.7817, 8.9894], [10.0419, -1.571, 9.0068], [5.4072, 4.0316, 6.5], [13.1317, -0.2093, 6.5174], [5.4072, 2.6698, 8.9894], [13.1317, -1.571, 9.0068], [8.497, 4.0316, 6.5], [16.2215, -0.2093, 6.5174], [8.497, 2.6698, 8.9894], [16.2215, -1.571, 9.0068], [11.5868, 4.0316, 6.5], [0.7725, -0.2093, 6.5174], [11.5868, 2.6698, 8.9894], [10.0419, 6.8805, 9.0068], [5.4072, -4.4199, 6.5], [3.8623, -0.2093, 6.5174], [14.6766, 2.6698, 8.9894], [3.8623, -1.571, 9.0068], [8.497, -4.4199, 6.5], [6.9521, -0.2093, 6.5174], [8.497, -5.7817, 8.9894], [6.9521, -1.571, 9.0068], [11.5771, -2.0221, 10.9515], [11.5796, -5.7099, 11.3743], [10.0809, -7.5539, 12.5204], [9.9883, -2.87, 12.9736], [8.5391, -5.7317, 15.0085], [9.8372, -1.4226, 15.1524], [14.6802, -2.0222, 10.994], [5.4288, 2.7523, 11.3656], [3.8597, 0.8548, 12.4357], [13.1043, -2.8124, 12.995], [11.8175, -5.6638, 15.0172], [12.92, -1.4137, 15.1342], [8.5072, 6.4431, 10.9258], [8.4778, 2.7635, 11.3939], [6.9312, 0.8897, 12.4989], [7.0322, 5.6145, 12.9812], [5.3434, 2.5889, 14.9708], [16.3954, -1.4432, 15.1683], [2.3217, -2.033, 10.9024], [11.5856, 2.7338, 11.3944], [10.012, 0.8881, 12.4916], [10.0851, 5.5921, 12.9194], [8.4928, 2.7436, 15.0393], [10.1151, 7.0331, 15.1842], [5.4108, -2.0322, 10.9055], [14.6772, 2.7182, 11.3957], [13.1212, 0.8248, 12.5002], [3.8734, -2.8706, 12.9171], [11.5593, 2.7065, 15.0032], [3.8702, -1.5163, 15.1596], [8.4933, -2.0198, 10.9128], [8.5177, -5.7051, 11.401], [16.231, 0.8418, 12.5103], [6.9281, -2.877, 12.9129], [14.6896, 2.6689, 14.9919], [6.9243, -1.4659, 15.1701], [2.3053, 0.3775, 10.6732], [10.0374, -3.8635, 10.7003], [11.4222, -1.0414, 13.226], [10.0989, -5.1948, 13.2253], [10.1535, -7.4858, 14.8813], [5.4218, 0.3825, 10.6809], [13.1384, -3.8118, 10.6905], [14.7741, -1.0788, 13.3164], [3.8654, 3.204, 13.0812], [13.7276, -3.622, 15.1214], [3.8583, 0.8229, 14.7774], [8.4782, 0.4045, 10.6859], [6.9539, 4.6052, 10.7037], [8.6111, 7.4958, 13.1698], [6.925, 3.2633, 13.2115], [8.5941, 5.1646, 14.7664], [6.9621, 0.9059, 14.8462], [11.5706, 0.3787, 10.7052], [10.0408, 4.5951, 10.6835], [2.3324, -1.0055, 13.1432], [10.0218, 3.2291, 13.15], [11.6192, 5.1299, 14.7696], [9.9886, 0.9321, 14.8465], [14.6745, 0.3584, 10.7196], [13.1377, 4.5875, 10.6839], [5.4217, -1.0077, 13.1505], [13.1314, 3.2105, 13.1525], [5.4031, -3.3354, 14.7705], [13.0908, 0.9099, 14.8163], [17.782, 0.399, 10.6979], [6.955, -3.8658, 10.6847], [8.426, -0.9738, 13.1353], [6.9651, -5.2476, 13.1484], [8.4307, -3.3134, 14.7505], [16.2841, 0.9188, 14.8572]]}}}, "across [010]": {"the hops in one period of r²SCAN's route, each in some orientation and sense": [6, 2, 5, 4], "limiting hop": {"r²SCAN": 6, "PBEsol": 6, "RPBE": 6}, "migration barrier, eV": {"r²SCAN": 2.74, "PBEsol": 2.9, "RPBE": 2.33, "spread": "0.57 eV, or 21% of their mean size"}, "activation energy, with its formation, eV": {"r²SCAN": 3.88, "PBEsol": 4.15, "RPBE": 3.37, "spread": "0.78 eV, or 21% of their mean size"}, "rates": {"r²SCAN unstable mode, i THz": 2.3, "r²SCAN Vineyard prefactor from form 1, in the fixed cell, THz": 94.0, "log10 of the passages over one such saddle each way, per second, over the number of defects in the lowest form": {"100 °C": {"r²SCAN": -23.0, "PBEsol": -25.2, "RPBE": -17.5, "spread": 7.7}, "300 °C": {"r²SCAN": -10.1, "PBEsol": -11.6, "RPBE": -6.5, "spread": 5.1}, "400 °C": {"r²SCAN": -6.5, "PBEsol": -7.8, "RPBE": -3.5, "spread": 4.3}}}, "log10 of the defect's own diffusion coefficient at 300 °C, in cm²/s": {"r²SCAN": -24.0, "PBEsol": -25.4, "RPBE": -20.5}, "log10 of δD, in cm³/s": {"100 °C": {"r²SCAN": -60.5, "PBEsol": -64.2, "RPBE": -53.7, "spread": 10.5}, "300 °C": {"r²SCAN": -42.3, "PBEsol": -44.7, "RPBE": -37.9, "spread": 6.8}, "400 °C": {"r²SCAN": -37.2, "PBEsol": -39.3, "RPBE": -33.5, "spread": 5.8}}, "limiting saddle, in r²SCAN": {"moving atoms": [{"element": "Rh", "off the straight line": 0.36, "neighbours": {"Si": "2 at 2.18"}, "Bader charge": -0.94}], "structure": {"elements, in order": "Si24Rh24Si36Rh35", "positions": [[2.3174, 1.625, 6.7464], [11.5868, -2.0532, 7.2223], [10.0419, -3.9378, 8.2845], [10.0419, -7.6159, 8.7605], [5.4072, 1.625, 6.7464], [14.6766, -2.0532, 7.2223], [13.1317, -3.9378, 8.2845], [3.8623, 0.8356, 8.7605], [8.497, 1.625, 6.7464], [8.497, 6.3983, 7.2223], [6.9521, 4.5137, 8.2845], [6.9521, 0.8356, 8.7605], [11.5868, 1.625, 6.7464], [2.3174, -2.0532, 7.2223], [10.0419, 4.5137, 8.2845], [10.0419, 0.8356, 8.7605], [14.6766, 1.625, 6.7464], [5.4072, -2.0532, 7.2223], [13.1317, 4.5137, 8.2845], [13.1317, 0.8356, 8.7605], [8.497, -6.8265, 6.7464], [8.497, -2.0532, 7.2223], [6.9521, -3.9378, 8.2845], [16.2215, 0.8356, 8.7605], [11.5868, -4.4199, 6.5], [10.0419, -0.2093, 6.5174], [11.5868, -5.7817, 8.9894], [10.0419, -1.571, 9.0068], [5.4072, 4.0316, 6.5], [13.1317, -0.2093, 6.5174], [5.4072, 2.6698, 8.9894], [13.1317, -1.571, 9.0068], [8.497, 4.0316, 6.5], [16.2215, -0.2093, 6.5174], [8.497, 2.6698, 8.9894], [16.2215, -1.571, 9.0068], [11.5868, 4.0316, 6.5], [0.7725, -0.2093, 6.5174], [11.5868, 2.6698, 8.9894], [10.0419, 6.8805, 9.0068], [5.4072, -4.4199, 6.5], [3.8623, -0.2093, 6.5174], [14.6766, 2.6698, 8.9894], [3.8623, -1.571, 9.0068], [8.497, -4.4199, 6.5], [6.9521, -0.2093, 6.5174], [8.497, -5.7817, 8.9894], [6.9521, -1.571, 9.0068], [11.6086, -2.0337, 10.9204], [11.5925, -5.6872, 11.4079], [10.0222, -7.5754, 12.4996], [10.0455, -2.8766, 12.8971], [8.4435, -5.7219, 15.0622], [10.0164, -1.4553, 15.1749], [14.6745, -2.0277, 10.9704], [5.4241, 2.7401, 11.4271], [3.8164, 0.8324, 12.3724], [13.1366, -2.9103, 13.0075], [11.3646, -5.7142, 15.0352], [12.967, -1.4153, 15.1238], [8.4812, 6.4197, 10.9209], [8.4912, 2.7594, 11.3866], [6.993, 0.8332, 12.4401], [6.9551, 5.5495, 13.0013], [4.9655, 1.376, 14.5052], [16.3877, -1.431, 15.1291], [2.3201, -2.0153, 10.9162], [11.5984, 2.7418, 11.3833], [10.0646, 0.8822, 12.4902], [10.0561, 5.5911, 12.9209], [8.5466, 2.7246, 15.0339], [10.0206, 6.9979, 15.1805], [5.4005, -2.0079, 10.9335], [14.6698, 2.7438, 11.3922], [13.1338, 0.8632, 12.5092], [3.8517, -2.828, 12.9447], [11.5673, 2.7285, 15.0324], [3.8121, -1.4559, 15.212], [8.5017, -2.0264, 10.905], [8.465, -5.7117, 11.3723], [16.2113, 0.8582, 12.5106], [6.9335, -2.8068, 12.9361], [14.6688, 2.726, 15.003], [7.0363, -1.4957, 15.1726], [2.2432, 0.3822, 10.6775], [10.0469, -3.8631, 10.6801], [11.5584, -0.9838, 13.1348], [10.0003, -5.2431, 13.138], [9.9015, -7.5505, 14.8412], [5.4351, 0.3745, 10.6798], [13.1514, -3.8752, 10.7181], [14.6686, -1.1219, 13.304], [3.8667, 3.1278, 13.2415], [13.1034, -6.3071, 16.2022], [2.2482, 5.1551, 14.7439], [8.5421, 0.3884, 10.6811], [6.9314, 4.5937, 10.7021], [8.5354, 7.4578, 13.1318], [7.0144, 3.1708, 13.1804], [8.5539, 5.1369, 14.752], [7.1561, 0.8084, 14.7726], [11.6097, 0.3872, 10.6759], [10.0496, 4.6041, 10.6858], [2.3093, -0.9623, 13.202], [10.0428, 3.2155, 13.1371], [11.5782, 5.1359, 14.7713], [10.0934, 0.9033, 14.8447], [14.6717, 0.367, 10.727], [13.1371, 4.6084, 10.6947], [5.3049, -0.8905, 13.2474], [13.135, 3.239, 13.1645], [5.4093, -3.2744, 14.7765], [13.1112, 0.938, 14.8413], [17.7363, 0.389, 10.6827], [6.9335, -3.8407, 10.6924], [8.5836, -1.0273, 13.13], [6.9417, -5.2116, 13.1558], [8.4965, -3.3236, 14.7687], [16.1898, 0.9196, 14.838]]}}}}, "in a cell of 80 sites, which isn't used": {"effective formation energy, eV": {"r²SCAN": 1.24, "PBEsol": 1.35, "RPBE": 1.13}, "migration barrier, eV": {"along [010]": {"r²SCAN": 1.84, "PBEsol": 1.88, "RPBE": 1.64}, "across [010]": {"r²SCAN": 2.83, "PBEsol": 2.95, "RPBE": 2.51}}}, "for reference, copper's vacancy on (111), calculated alike": {"migration barrier, eV": {"r²SCAN": 0.74, "PBEsol": 0.75, "RPBE": 0.63}, "activation energy, with its formation, eV": {"r²SCAN": 1.61, "PBEsol": 1.68, "RPBE": 1.35}}, "doubts": ["Some of these results are doubtful; see the notes after them."], "notes_on_the_results": {"doubts": ["The potential's search left paths untried or unsettled that might be lower across [010]."]}, "run_times": ["r²SCAN relaxation of the crystal, and its stresses in each functional, in the DFT code (8 atoms): 112 s on 16 vCPUs (AMD EPYC).", "r²SCAN relaxation of the clean face in the DFT code (20 atoms): 8 s on 16 vCPUs (AMD EPYC 9R45).", "r²SCAN relaxation (80 atoms): 21 s on 16 vCPUs (AMD EPYC).", "r²SCAN single point, with a search for lower electronic states, in the DFT code, 10 runs (79 to 80 atoms): 643 to 2,324 s each on 16 vCPUs (AMD EPYC, Intel Xeon).", "PBEsol single point, with a search for lower electronic states, in the DFT code, 11 runs (79 to 80 atoms): 113 to 322 s each on 16 vCPUs (AMD EPYC, AMD EPYC 9755, Intel Xeon).", "RPBE single point, with a search for lower electronic states, in the DFT code, 8 runs (79 to 80 atoms): 136 to 499 s each on 16 vCPUs (Intel Xeon, Intel Xeon 6975P-C).", "r²SCAN vibrations in the DFT code (80 atoms): 3,621 s on 16 vCPUs (Intel Xeon).", "search for forms and paths on a learned potential, 2 runs (79 to 119 atoms): 3,996 to 10,193 s each on 16 vCPUs (AMD EPYC).", "r²SCAN single points on proposed structures in the DFT code, 19 runs (79 to 119 atoms): 9 to 35 s each on one H100.", "r²SCAN relaxation, 16 runs (79 to 120 atoms): 10 to 19 s each on one H100.", "r²SCAN climbing-image elastic band in the DFT code, 18 runs (79 to 119 atoms): 26 to 79 s each on one H100.", "RPBE single point, with a search for lower electronic states, in the DFT code, 20 runs (79 to 120 atoms): 14 to 24 s each on one H100.", "r²SCAN vibrations, for some of the atoms, in the DFT code, 8 runs (79 atoms): 3,626 to 9,058 s each on 16 vCPUs (AMD EPYC, Intel Xeon).", "r²SCAN single point, with a search for lower electronic states, in the DFT code, 18 runs (79 to 120 atoms): 36 to 73 s each on one H100.", "PBEsol single point, with a search for lower electronic states, in the DFT code, 17 runs (79 to 120 atoms): 14 to 22 s each on one H100.", "r²SCAN vibrations in the DFT code (120 atoms): 93 s on one H100.", "r²SCAN vibrations, for some of the atoms, in the DFT code, 13 runs (119 atoms): 127 to 168 s each on one H100.", "search for forms and paths on a learned potential (119 atoms): 5,379 s on 32 vCPUs (AMD EPYC)."]}